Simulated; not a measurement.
{"step": "Si3H8* → SiH3SiHSiH3* + H*", "covered_by": "Cl*, 12 in the cell, or 8.9 a nm²", "face": "Mo₃Si(110)", "about": "Part of a network of reactions for the thermal atomic layer deposition of Mo3Si on itself. The slab was cut from the crystal at rev-vdW-DF2's lattice (a = 4.891 Å), and is 6.7 Å thick, with its lowest 44% of atoms held and Si outermost. In rev-vdW-DF2 it had the lowest surface energy of 15 endings of 5 low-index faces that aren't polar, each in its smallest cell, at chemical potentials midway between those of the film's equilibria with its two neighbouring solids. In rev-vdW-DF2's tests of this slab with Cl, CO and an adatom, a finer k-mesh than the energies' moved an energy of adsorption by up to 0.008 eV (0.5%), a wider cell (where the site was the same) by 0.005 eV (0.3%), and more held layers by 0.05 eV (3.1%), where the percentages are of those energies' mean size.", "method": "Plane-wave PAW DFT in our DFT code. rev-vdW-DF2 made the structures and vibrations, from starts that learned potentials proposed, and r²SCAN+rVV10, optB88-vdW and RPBE are single points on those structures. optB88-vdW is close kin to rev-vdW-DF2, so their agreement shows little. RPBE has no dispersion, so it binds large fragments too weakly, to the slab and to each other. A star marks what is adsorbed. Energies are electronic, with no zero-point energy unless they say so. PET-MAD ran with D3 dispersion. The slab is Mo48Si24, with its lowest 32 atoms held, in a cell of 1.35 nm² by 27.5 Å, with a dipole correction. Its k-mesh is 2×2 shifted for structures and 3×3 shifted for energies, which are extrapolated from a Gaussian smearing of 0.2 eV. Each energy had a search for lower electronic states. rev-vdW-DF2's also tested for a magnet, and the other methods have spin only where it found one. In a bond or a structure the slab's atoms are marked (s) and the layer's (l), and z is from the slab's highest atom under the layer alone. Atoms count as bonded within 1.22 times the sum of their covalent radii plus 0.1 Å, and hollows of different stacking aren't told apart. Wavenumbers are with the slab held still, so by the reduced mass the stretch of a bond to one of its atoms is too low, by up to about half where that atom is much the lighter. The layer is held still too, so the stretch of a heavy atom's bond to one of its light atoms can be several times too low. The layer's copies are spectators, and whatever the equation names is added to them. Every structure has that same count, which stay whole on the slab but are arranged anew, and its energy is taken against the layer alone, as its own search arranged it, which needn't be the lowest way. What is added can squeeze the spectators into the rest of a small cell, which can cost more than on a wide face at this coverage. Only a metal atom that is added, bare or in a complex, may bond to spectators, and not if one of its ligands is their like. Any other bond to one counts as another species, and so as another step. Whether such a layer would form, or last at a process's temperature, isn't tested here. Each reactant and product is at its lowest found, in a cell of its own with the whole layer. But Si3H8* was sought by landing the free molecule, so a lower form may lie behind a barrier. A path may pass through such a form, and the values still count from the given one.", "the_layer_alone_in_rev-vdW-DF2": {"copies_by_their_bonds": {"Cl to 1 Mo": 4, "Cl to 1 Si": 4, "Cl to 1 Mo and 1 Si": 4}}, "search": "The learned potential PET-MAD began 18 scans and 40 guesses with the bonds half made, tried tops in 112 further arrangements of the spectators, and refined the lowest. DFT tried 1 of its lowest paths, and a lower one may exist. Moves between sites, of the spectators too, are taken to be faster than the step.", "known_errors": ["Against 15 barriers of small molecules on Ru, Rh, Ir and NiAl, derived from measurements (three are those of functionals that match molecular beams, one of them RPBE), the mean absolute error was 0.41 eV (46% of the mean size) in rev-vdW-DF2, 0.50 (55%) in r²SCAN+rVV10, 0.35 (39%) in optB88-vdW and 0.16 (18%) in RPBE. On average rev-vdW-DF2 put the 7 from the gas 0.56 eV (77%) too low, the 5 splittings on the surface 0.29 eV (31%) too low and the 3 recombinations 0.28 eV (22%) too high. In rev-vdW-DF2, 29 differences between them of over 0.2 eV (0.87 on average) were 58% off, and 86% had the right sign. So rev-vdW-DF2 missed our pass mark (0.2 eV and 25%, with differences under 50% off and 85% right in sign). RPBE met it. Trends between faces are barely tested. No measured case had a halogen, a precursor or a large ligand, or was on Mo or a silicide.", "That check is of clean faces. Among spectators only two values were checked, water's binding among O on Ru and CO's barrier to burning among O on Rh (with 0.44 of a layer, against the measured 0.5), and the mean absolute error was 0.18 eV (20% of the mean size) in rev-vdW-DF2, 0.33 (37%) in r²SCAN+rVV10, 0.18 (21%) in optB88-vdW and 0.27 (30%) in RPBE. These are too few for a pass.", "A lower arrangement may exist. A fragment that is no step's reactant has seldom had such a start.", "Of 161 random states and tops on covered faces, a search twice as long from another seed found one lower by over 0.1 eV for 29 (18%), by 1.12 eV at most, and only a higher one for 25. It found one for 1 of the 2 that had none.", "In 14 random cases with no spin in the narrower cells, VASP's r²SCAN+rVV10 gave the saddles' heights over their two ends within 0.008 eV of this program's on average (1.0% of their mean size), and 0.04 eV at worst."], "outcome": "The top is a saddle that was converged on DFT's forces, with a negative curvature along its mode. DFT relaxations from its two sides gave the structures before and after it. Those could stop at 0.05 eV/Å, so either may be a shelf and no true minimum. The saddle's mode hardly changes the reacting Si–H distance, so it's mainly another motion, such as a turn, a slide or an approach to the slab.", "top_above_the_reactants_eV": {"covered": {"rev-vdW-DF2": 2.16, "r²SCAN+rVV10": 2.39, "optB88-vdW": 2.61, "RPBE": 3.74, "range": "1.58 eV, 58% of their mean size (0.45 eV without RPBE)"}, "clean": {"rev-vdW-DF2": 0.43, "r²SCAN+rVV10": 0.39, "optB88-vdW": 0.49, "RPBE": 0.53}}, "top_above_the_free_molecule_eV": {"covered": {"rev-vdW-DF2": 1.78, "r²SCAN+rVV10": 1.94, "optB88-vdW": 2.12, "RPBE": 3.92, "range": "2.14 eV, 88% of their mean size (0.34 eV without RPBE)", "signs": "agree"}, "clean": {"rev-vdW-DF2": -1.73, "r²SCAN+rVV10": -1.87, "optB88-vdW": -1.46, "RPBE": -0.42}}, "top_above_the_products_eV": {"covered": {"rev-vdW-DF2": 1.82, "r²SCAN+rVV10": 2.09, "optB88-vdW": 1.87, "RPBE": 1.84, "range": "0.27 eV, 14% of their mean size (0.27 eV without RPBE)"}, "clean": {"rev-vdW-DF2": 0.62, "r²SCAN+rVV10": 0.67, "optB88-vdW": 0.59, "RPBE": 0.8}}, "reaction_energy_eV": {"covered": {"rev-vdW-DF2": 0.34, "r²SCAN+rVV10": 0.3, "optB88-vdW": 0.74, "RPBE": 1.9, "range": "1.60 eV, 195% of their mean size (0.44 eV without RPBE)", "signs": "agree"}, "clean": {"rev-vdW-DF2": -0.19, "r²SCAN+rVV10": -0.28, "optB88-vdW": -0.1, "RPBE": -0.27}}, "rise_of_the_top_from_the_clean_face_eV": {"rev-vdW-DF2": 3.51, "r²SCAN+rVV10": 3.81, "optB88-vdW": 3.58, "RPBE": 4.34, "range": "0.83 eV, 22% of their mean size (0.30 eV without RPBE)", "signs": "agree"}, "rates": {"about": "By transition-state theory, at kT/h over the highest in free energy of the top and the two sides, with no tunnelling, diffusion or count of equivalent paths. Where two fragments meet, a constant is per site, and is to be multiplied by both coverages. The adsorbate's atoms vibrate harmonically on a rigid slab, with imaginary modes and those under 50 cm⁻¹ raised to that, which understates the entropy of what is loosely bound. They leave out the layer's own vibrations and the entropy of its arrangements.", "°C": [200, 300, 400], "forward": {"rev-vdW-DF2_zero_point_change_to_the_top_eV": 0.0, "rev-vdW-DF2_prefactor_over_the_top_at_300_°C_per_s": "8.2e+09", "log10_rate_constant_per_s": {"rev-vdW-DF2": [-13.1, -9.1, -6.3], "r²SCAN+rVV10": [-15.5, -11.1, -8.1], "optB88-vdW": [-17.9, -13.1, -9.7], "RPBE": [-29.9, -23.0, -18.2], "range": [16.8, 13.9, 11.9], "range_without_RPBE": [4.8, 4.0, 3.4]}}, "backward": {"rev-vdW-DF2_zero_point_change_to_the_top_eV": -0.01, "rev-vdW-DF2_prefactor_over_the_top_at_300_°C_per_s": "5.1e+12", "log10_rate_constant_per_s": {"rev-vdW-DF2": [-6.6, -3.2, -0.8], "r²SCAN+rVV10": [-9.5, -5.6, -2.8], "optB88-vdW": [-7.1, -3.6, -1.2], "RPBE": [-6.8, -3.4, -1.0], "range": [2.9, 2.4, 2.0], "range_without_RPBE": [2.9, 2.4, 2.0]}}, "from_the_gas": {"about": "Of an ideal gas that is trapped at every collision, and then either leaves or takes this step, on 15 sites a nm². It assumes a free way to where the path begins, which may be a ready hole in the layer, so the real chance may be orders of magnitude lower.", "collisions_per_site_and_s_at_10_Pa": [8400.0, 7600.0, 7000.0], "log10_chance_per_collision_if_the_way_in_is_free": {"rev-vdW-DF2": [-26.0, -22.6, -20.1], "r²SCAN+rVV10": [-27.6, -23.9, -21.2], "optB88-vdW": [-29.6, -25.5, -22.6], "RPBE": [-48.8, -41.3, -36.1], "range": [22.8, 18.7, 16.0], "range_without_RPBE": [3.6, 2.9, 2.5]}}}, "in_rev-vdW-DF2": {"apart": {"Si3H8*": "it lies clear of the slab", "H*": "H to 2 Mo", "SiH3SiHSiH3*": "Si to 2 Mo and 1 Si; H to 1 Mo"}, "along_the_path": {"before": {"eV_against_the_top_on_the_structures_mesh": -0.32, "parting_Si5–H7_Å": 1.77, "bonded": "Si to 2 Mo and 1 Si; H to 1 Mo (×2)"}, "top": {"eV_against_the_top_on_the_structures_mesh": 0.0, "parting_Si5–H7_Å": 2.47, "bonded": "Si to 2 Mo and 1 Si; H to 1 Mo; H to 1 Mo and 1 Si"}, "after": {"eV_against_the_top_on_the_structures_mesh": 0.0, "parting_Si5–H7_Å": 2.45, "bonded": "Si to 2 Mo and 2 Si; H to 1 Mo; H to 1 Mo and 1 Si"}}, "at_the_top": {"bonds_to_the_slab_Å": {"Si5–Mo(s)": [2.6, 2.75], "Si5–Si(s)": [2.65], "H6–Mo(s)": [1.86], "H7–Mo(s)": [1.74], "H7–Si(s)": [1.87]}, "own_bonds_Å": {"Si1–H2": 1.49, "Si1–H3": 1.49, "Si1–H4": 1.49, "Si1–Si5": 2.4, "Si5–H6": 1.65, "Si5–Si8": 2.4, "Si8–H9": 1.5, "Si8–H10": 1.48, "Si8–H11": 1.49}, "bader_charge_e": -0.3, "bader_charges_e": {"Si1": 2.05, "Si5": 0.27, "Si8": 2.04}, "work_function_eV": {"the_layer_alone": 5.84, "with_it": 5.34}, "wavenumbers_cm-1": "80 90 108 127 141 176 211 217 259 358 385 402 466 482 507 536 719 744 808 829 896 902 917 921 1301 1377 1757 2130 2145 2163 2169 2190 2216", "to_the_nearest_spectators_Å": ["H7–Cl(l) 2.46", "H10–Cl(l) 2.63", "H3–Cl(l) 2.83"], "structure_Å": "Si1 0.00 0.00 3.31; H2 -1.09 0.80 3.94; H3 1.09 0.91 2.87; H4 0.50 -1.02 4.28; Si5 -1.19 -1.11 1.55; H6 -0.24 -2.41 1.14; H7 -2.44 0.86 0.76; Si8 -2.45 -2.31 3.20; H9 -1.40 -3.21 3.78; H10 -3.60 -3.12 2.73; H11 -2.87 -1.31 4.21; Mo(s) -0.58 -2.61 -0.68; Mo(s) -1.46 0.35 -0.58; Si(s) -3.13 -1.70 -0.15; Si(s) -3.20 2.42 0.05; Cl(l) -2.94 2.85 2.12; Cl(l) -4.67 -5.25 1.63; Cl(l) 2.54 2.99 1.61"}}, "notes": ["Si3H8* is bound differently on the clean face (Si to 1 Mo; H to 1 Mo (×3); Si to 2 Mo and 2 Si), so the two faces' values are of unlike states.", "In RPBE the reactant lies above the free molecule at this structure, so barriers and rates from that state mean little there."], "doubts": ["Some of these results are doubtful; see the notes after them."], "notes_on_the_results": {"doubts": ["On PET-MAD 9 of 48 starts of Si3H8* on the clean face broke up, so it may split as it lands. Its state is only the lowest that stayed whole.", "On a rigid slab the saddle has no imaginary mode, so its lowest one is left out of the rates.", "In rev-vdW-DF2 the minimum just after the top is shallow, and lies about 1.82 eV above the products' own states. The way on from there wasn't followed, so the barrier may be too low."]}, "run_times": ["a search for a fragment's layers with the learned potential PET-MAD (92 atoms): 3,029 s on 16 vCPUs (AMD EPYC).", "anneals by molecular dynamics, and relaxations with a learned potential, and not DFT (84 atoms): 100 s on one shared H100.", "relaxations with a learned potential, and not DFT (84 atoms): 2 s on one shared H100.", "rev-vdW-DF2 relaxation of a slab in our DFT code, 5 runs (84 atoms): 75 to 171 s each on 16 vCPUs (AMD EPYC).", "rev-vdW-DF2 single point on a slab in our DFT code, with a search for lower electronic states, 4 runs (84 to 95 atoms): 27 to 433 s each on 16 vCPUs (AMD EPYC, Intel Xeon).", "a search for a fragment's poses with the learned potential PET-MAD (83 atoms): 602 s on 16 vCPUs (AMD EPYC).", "a search for a step's saddles with the learned potential PET-MAD, 2 runs (83 to 95 atoms): 1,404 to 1,526 s each on 16 vCPUs (AMD EPYC).", "a search for a fragment's poses among spectators with the learned potential PET-MAD (95 atoms): 1,386 s on 16 vCPUs (Intel Xeon).", "rev-vdW-DF2 search for a saddle and its ends in our DFT code, with the learned potential PET-MAD choosing the steps (95 atoms): 443 s on 16 vCPUs (AMD EPYC).", "r²SCAN+rVV10 single point on a slab in our DFT code, with a search for lower electronic states, 2 runs (84 to 95 atoms): 165 to 223 s each on 16 vCPUs (AMD EPYC).", "optB88-vdW single point on a slab in our DFT code, with a search for lower electronic states, 2 runs (84 to 95 atoms): 58 to 92 s each on 16 vCPUs (AMD EPYC, Intel Xeon).", "RPBE single point on a slab in our DFT code, with a search for lower electronic states, 2 runs (84 to 95 atoms): 50 to 69 s each on 16 vCPUs (AMD EPYC, Intel Xeon).", "rev-vdW-DF2 force constants of an adsorbate by finite differences in our DFT code, 2 runs (95 atoms): 607 to 657 s each on 16 vCPUs (AMD EPYC)."]}